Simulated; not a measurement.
{"formula": "Ba2IrPt3Sn4", "space_group": "P-4m2", "property": "Mössbauer parameters", "of": {"nucleus": "193Ir"}, "method": {"name": "r²SCAN", "program": "dft", "known_error": "These runs use's own PAW data, which differ from the ground state's."}, "notes": ["Spin–orbit coupling is left out, which can move the gradients at and beside Ir, Pt and Sn. In our tests it moved some heavy elements' by next to nothing, and Bi's in Bi₂Se₃ by over half."], "structure": {"cell": {"a": 4.695, "c": 10.876}, "sites": [["Ba", "2g", 0, 0.5, 0.2465], ["Ir", "1a", 0, 0, 0], ["Pt", "1b", 0.5, 0.5, 0], ["Pt", "2g", 0, 0.5, 0.6272], ["Sn", "1c", 0.5, 0.5, 0.5], ["Sn", "1d", 0, 0, 0.5], ["Sn", "2g", 0, 0.5, 0.8791]], "relaxed_in": "r²SCAN", "starting_structure": "a calculated one from the Alexandria database"}, "values": {"sites": {"Ir": {"isomer_shift_mm_per_s": -0.34, "quadrupole_splitting_mm_per_s": 0.3, "Vzz_1e21_V_per_m2": 1.93, "asymmetry": 0, "Vzz_axis": "along c"}}}, "ground_state": {"method": "r²SCAN", "program": "dft", "energy_above_hull_meV_per_atom": 26, "magnetic_order": "none"}, "notes_on_the_results": {"notes": ["The parameters are for atoms at rest. Velocities are for the γ ray of 73 keV. The splitting has the sign of eQVzz, for the ground level's tabulated quadrupole moment Q of +751 mb (Stone, IAEA, INDC(NDS)-0833, 2021).", "At Ir, a coarser mesh of k-points changes the quadrupole splitting by 0.03 mm/s.", "By Löwdin's projections in the DFT code, Ir's d orbitals hold 8.23 electrons, and dxy + dx²−y² − (dxz + dyz)/2 − dz² is −0.20, with z along the axis of Vzz. These counts move charge from anions to cations, so they compare only between sites with like neighbours, and to about 0.03 electron. A positive imbalance makes Vzz more positive, but uneven p orbitals, which aren't counted, often outweigh it.", "The isomer shift is against Ir metal, from the density at the nucleus by a straight line that is fitted to the measured shifts of 7 sites. So few sites make the known error itself unsure, and five of them are complex ions, which we calculated in salts of our own choice."]}, "run_times": {"this_property": ["r²SCAN single point with electric field gradients (10 atoms, 1,620 k-points): 2.3 min on 4 vCPUs (Intel Xeon).", "r²SCAN single point with electric field gradients on a coarser k-mesh as a check (10 atoms, 768 k-points): 70 s on 4 vCPUs (Intel Xeon).", "r²SCAN single point (10 atoms, 384 k-points): 48 s on 4 vCPUs (AMD EPYC).", "Together these used 17 vCPU-minutes."]}}